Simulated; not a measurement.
{"material": "Fm-3m GeTe(100) on I4/mmm PbF₄(001)", "family": "junctions of semiconductors and insulators", "design": {"substrate": "PbF4", "film": "GeTe Fm-3m", "fit": 1}, "method": "One abrupt interface between two stoichiometric slabs in vacuum, at 0 K, with the film strained to the substrate. Indices are on the axes of each space group's standard setting. Each crystal was relaxed beforehand in r²SCAN+rVV10 in VASP. The learned potential PET-MAD ranked its faces and endings, and with D3 chose the arrangement, and but for magnetic metals and some other magnets set the film's thinning and inner displacements and each slab's far face, which DFT holds as they are. r²SCAN+rVV10 in our DFT code (PAW, 480 eV, dipole correction) relaxed up to 6 Å on each side of the interface, and the same atoms of each slab alone, for up to three pairs of endings. The values are those of the pair with the highest work of separation less the cost of its two cuts, which is the potential's less what the bare slabs gain in DFT. Band edges are those of the unstrained bulk crystals in HSE06, plus any spin–orbit shift from r²SCAN in VASP, lined up by the atoms' potentials in each slab's middle, and followed to the interface along any field there.", "check_against_measurements": {"summary": "The valence offsets were compared with published measurements on 103 pairs, whatever face was measured, and the conduction offsets on 40, many of them derived from measured gaps. They were 0.91 and 0.93 eV off (root mean square). Half of the valence offsets were within 0.38 eV, but 19 missed by over 1 eV, and the worst by 3.9 eV. Sorted afterwards, those with a face that is said to be made neutral by a partly filled plane, or with a warning of a field, did no better than predicting no change, and those with a gap of over 6 eV were about 1.2 eV off. The work and the dipole are unchecked. About a fifth of the library was added after this comparison: most of its magnets, ordered alloys and semimetals, every crystal of over 24 atoms, and those with Pr, Nd or a noble gas.", "properties": {"valence offset": {"bar": "missed, with a mean error in a change of 0.92 eV, against a bar of 0.35 and 1.76 for predicting no change", "least_change_taken_as_resolved": "0.95 eV"}, "conduction offset": {"bar": "missed, with a mean error in a change of 0.70 eV, against a bar of 0.35 and 1.42 for predicting no change", "least_change_taken_as_resolved": "0.95 eV"}}}, "known_limit": "Our DFT code often warns that a k-mesh, which is shifted off Γ, lacks the crystal's symmetry. For 107 bulk crystals with that warning, the HSE06 gaps were within 0.1 eV of VASP's. Its effect on the slabs is untested.", "warnings": ["Spin–orbit coupling may close or invert GeTe's gap, which these edges don't allow for, so they may be out by a few tenths of an eV.", "Nothing tests how far the two crystals would react in time, or whether this interface could be grown. Other faces, endings or oxygen contents can give very different values."], "caution": "Some of these results are doubtful; see the notes after them.", "substrate": {"formula": "PbF4", "space_group": "I4/mmm", "lattice_lengths_A": [4.281, 4.281, 7.691], "face": "(001)", "cells_in_the_ending": 1, "outer_planes_before_relaxing": "F, PbF₂ at 2.0 Å", "on_the_relaxed_bare_face": "each element's outermost atom lies at a depth of 0.0 Å for F and 2.0 Å for Pb", "hse06_gap_eV": 3.76, "r2scan_rvv10_gap_without_spin_orbit_coupling_eV": 2.58, "spin_orbit_coupling_included": true, "bare_ionisation_energy_eV": 12.17, "bare_electron_affinity_eV": 8.41}, "film": {"formula": "GeTe", "space_group": "Fm-3m", "lattice_lengths_A": [5.945, 5.945, 5.945], "face": "(100)", "cells_in_the_ending": 1, "outer_planes_before_relaxing": "GeTe, GeTe at 3.0 Å", "on_the_relaxed_bare_face": "each element's outermost atom lies at a depth of 0.0 Å for Te and 0.2 Å for Ge", "note": "The lattice lengths are the unstrained crystal's, and the bare levels the strained film's.", "hse06_gap_eV": 0.28, "r2scan_rvv10_gap_without_spin_orbit_coupling_eV": 0.12, "spin_orbit_coupling_included": true, "bare_ionisation_energy_eV": 4.34, "bare_electron_affinity_eV": 4.05}, "fit": "1 cell of GeTe(100) on 1 of PbF₄(001), with [01-1] along [100], in 18.3 Å² and 41 atoms; the film is strained by +1.8% and +1.8% in the plane and +0.1% along its normal", "values": {"valence_offset_eV": 3.94, "conduction_offset_eV": 0.47, "work_of_separation_J_per_m2": 1.3, "shortest_distance_across_A": 1.81, "interface_dipole_eV": -3.89, "alignment": "a broken gap (type III), with the lower conduction edge in PbF₄ and the higher valence edge in GeTe"}, "standard_errors": {"valence_offset_eV": 0.2, "conduction_offset_eV": 0.2, "interface_dipole_eV": 0.2}, "definitions": {"valence_offset_eV": "The film's valence edge less the substrate's.", "conduction_offset_eV": "The film's conduction edge less the substrate's.", "work_of_separation_J_per_m2": "The energy to part the interface into two relaxed slabs, with the film still strained.", "shortest_distance_across_A": "The shortest distance between an atom of the substrate and one of the film.", "interface_dipole_eV": "How far joining raises the film's levels against the substrate's, from where a common vacuum level puts them.", "standard_errors": "Rough allowances for tied endings, a field in a slab, charge in r²SCAN's bands or a semimetal's gap on the k-mesh. They aren't statistical, and leave out the method's own error."}, "search": ["the learned potential PET-MAD, with D3's dispersion, relaxed 32 placings, and has a work of separation of 1.53 J/m² for this one", "PbF₄ ends, before relaxing and in one cell of its face, in F, PbF₂ at 2.0 Å", "GeTe ends, before relaxing and in one cell of its face, in GeTe, GeTe at 3.0 Å"], "other_endings": [], "bonding": "shortest distance across 1.81 Å (Ge–F, the film's atom first); contacts within 1.17 times their covalent radii and 0.7 Å of both atoms' shortest: Ge–F 5.5 per nm² at 1.81 Å", "structure": {"cell_A": [[4.281, 0.0, 0.0], [0.0, 4.281, 0.0], [0.0, 0.0, 56.0]], "symbols": "F Pb F F F F Pb F F F F Pb F F F F Pb F F F F Pb F F F Ge Te Ge Te Ge Te Ge Te Ge Te Ge Te Ge Te Ge Te", "substrate_atoms": 25, "positions_from_the_learned_potential_A": [[4.27, 0.0, 6.6], [4.28, 0.0, 8.55], [4.27, 2.14, 8.51], [2.14, 4.28, 8.51], [2.14, 2.14, 10.57], [0.0, 0.0, 10.52], [2.14, 2.14, 12.55], [2.14, 0.0, 12.55], [0.0, 2.14, 12.55], [0.0, 0.0, 14.41], [2.14, 2.14, 14.53], [0.0, 0.0, 16.39], [0.0, 2.14, 16.39], [2.14, 0.0, 16.39], [2.14, 2.14, 18.26], [4.28, 4.28, 18.37], [2.14, 2.14, 20.24], [2.14, 0.0, 20.24], [0.0, 2.14, 20.24], [0.09, 4.2, 22.08], [2.09, 2.19, 22.27], [0.69, 3.59, 23.93], [0.63, 1.47, 24.51], [2.81, 3.65, 24.51], [0.65, 3.58, 26.47], [2.64, 1.13, 49.25], [0.51, 2.95, 49.4], [0.51, 3.21, 46.59], [2.65, 0.82, 46.48], [2.65, 0.96, 43.38], [0.51, 3.1, 43.38], [0.51, 3.1, 40.41], [2.65, 0.96, 40.41], [2.65, 0.96, 37.43], [0.51, 3.1, 37.43], [0.51, 3.1, 34.46], [2.65, 0.96, 34.46], [2.71, 1.31, 31.18], [0.54, 3.15, 31.54], [0.66, 3.64, 28.26], [2.74, 1.28, 28.42]], "relaxed_positions_A": [[4.27, 0.0, 6.6], [4.28, 0.0, 8.55], [4.27, 2.14, 8.51], [2.14, 4.28, 8.51], [2.14, 2.14, 10.57], [0.0, 0.0, 10.52], [2.14, 2.14, 12.55], [2.14, 0.0, 12.55], [0.0, 2.14, 12.55], [0.0, 0.0, 14.41], [2.14, 2.14, 14.53], [0.0, 0.0, 16.39], [0.0, 2.14, 16.39], [2.14, 0.0, 16.39], [2.14, 2.14, 18.26], [4.28, 4.28, 18.37], [2.14, 2.14, 20.24], [2.14, 0.0, 20.24], [0.0, 2.14, 20.24], [0.06, 4.21, 22.08], [2.07, 2.21, 22.27], [0.7, 3.58, 23.93], [0.64, 1.45, 24.52], [2.82, 3.64, 24.51], [0.64, 3.58, 26.4], [2.7, 0.99, 49.09], [0.56, 2.82, 49.25], [0.56, 3.08, 46.43], [2.7, 0.69, 46.33], [2.7, 0.83, 43.23], [0.56, 2.97, 43.23], [0.56, 2.97, 40.25], [2.7, 0.83, 40.25], [2.7, 0.83, 37.28], [0.56, 2.97, 37.28], [0.56, 2.97, 34.3], [2.7, 0.83, 34.3], [2.74, 1.28, 31.09], [0.58, 3.11, 31.41], [0.64, 3.73, 28.2], [2.76, 1.34, 28.33]], "largest_force_eV_per_A": 0.037}, "notes_on_the_results": {"warnings": ["In r²SCAN's narrower gaps the two crystals' bands overlap, so charge that passes between them may make the offsets too small.", "The calculated cell of PbF₄ differs in shape from its measured one by over 5%, so the fit and the strains may not be the real crystal's."]}, "run_times": ["structure search with the learned potential PET-MAD and D3 (41 atoms): 112 s on 16 vCPUs (AMD EPYC).", "r²SCAN+rVV10 potentials and edges of a bulk crystal in our DFT code, 2 runs (2 to 5 atoms): 3 to 5 s each on 16 vCPUs (AMD EPYC).", "HSE06 band edges of a bulk crystal in our DFT code, 2 runs (2 to 5 atoms): 5 to 6 s each on 16 vCPUs (AMD EPYC).", "r²SCAN+rVV10 relaxation of a slab in our DFT code, 3 runs (16 to 41 atoms): 28 to 210 s each on 16 vCPUs (AMD EPYC).", "r²SCAN+rVV10 single point of a slab in our DFT code, 3 runs (16 to 41 atoms): 10 to 64 s each on 16 vCPUs (AMD EPYC, Intel Xeon)."]}